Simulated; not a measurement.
{"formula": "Ag2In2Te3Se", "space_group": "C2", "property": "dielectric response", "method": {"name": "r²SCAN perturbation theory for the field, and r²SCAN+rVV10 finite displacements for the vibrations, at 0 K", "program": "dft"}, "notes": ["In our tests on crystals that have gaps under 1.5 eV and no Pb or Bi, the electronic permittivity was up to 40% off.", "The indices and the reflectance, at normal incidence, hold well below the gap and above the vibrations, and the polarisability is by Clausius and Mossotti's relation. A single permittivity is a mean over directions, and the single index and the reflectance follow from the mean electronic permittivity. The principal indices are listed lowest first, and the birefringence is their spread.", "Tensors have x along a and y in the plane of a and b, and a Born tensor is that of the atom at its site's listed position, with a row for each direction of the field. An element's sites are numbered in the structure's order.", "The listed frequencies are harmonic, at Γ and transverse, with each degenerate set given once. Stability away from Γ wasn't calculated.", "The static permittivity is for a cell that keeps its shape, so it leaves out any part from a piezoelectric strain.", "The values leave out spin–orbit coupling.", "The remaining notes are on the crystal's structure and ground state.", "r²SCAN+rVV10 puts Cu's and Ag's filled d levels too high, so such a compound's gap is typically 0.6 to 1.1 eV too narrow, and can close.", "With spin–orbit coupling a gap in r²SCAN+rVV10 is usually too narrow, so it needn't be nearer the real one than the gap without."], "caution": "Some of these results are doubtful; see the notes after them.", "values": {"static_permittivity": 12.1, "electronic_permittivity": 9.49, "ionic_permittivity": 2.59, "refractive_index": 3.08, "principal_refractive_indices": [3.059, 3.066, 3.115], "birefringence": 0.056, "reflectance_below_the_gap": 0.26, "electronic_polarisability_Å3_per_formula_unit": 45.0, "static_permittivity_tensor": [[12.5, 0, 0.3], [0, 11.7, 0], [0.3, 0, 12.0]], "electronic_permittivity_tensor": [[9.71, 0, -0.01], [0, 9.36, 0], [-0.01, 0, 9.4]], "born_charges_e": [{"site": "Ag", "mean": 1.2, "tensor": [[1.12, 0.06, -0.02], [-0.06, 1.23, -0.01], [0.01, -0.15, 1.25]]}, {"site": "In", "mean": 2.82, "tensor": [[2.94, 0.15, 0.12], [-0.15, 2.71, 0.31], [0.07, -0.32, 2.8]]}, {"site": "Te1", "mean": -1.86, "tensor": [[-1.36, 0, -0.18], [0, -1.69, 0], [-0.21, 0, -2.53]]}, {"site": "Te2", "mean": -1.89, "tensor": [[-1.83, -0.5, -0.23], [-0.63, -2.03, -0.28], [-0.23, -0.27, -1.8]]}, {"site": "Se", "mean": -2.4, "tensor": [[-3.1, 0, 0.46], [0, -2.13, 0], [0.51, 0, -1.97]]}], "infrared_active_frequencies_cm-1": [24, 25, 43, 50, 53, 53, 103, 106, 120, 125, 129, 133, 134, 143, 152, 167, 168, 170, 171, 190, 196], "permittivity_that_each_adds": [0.02, 0.0, 0.06, 0.0, 0.0, 0.01, 0.08, 0.05, 0.01, 0.03, 0.35, 0.08, 0.08, 0.04, 0.45, 0.24, 0.28, 0.13, 0.2, 0.11, 0.38], "other_optical_frequencies_cm-1": [], "highest_polar_longitudinal_frequency_cm-1": 209}, "structure": {"cell": {"a": 13.973, "b": 6.412, "c": 6.362, "beta": 116.46}, "sites": [["Ag", "4c", 0.1181, 0, 0.8545], ["In", "4c", 0.1224, 0.4795, 0.381], ["Te", "2a", 0, 0.7389, 0], ["Te", "4c", 0.2502, 0.7359, 0.7578], ["Se", "2b", 0, 0.2462, 0.5]], "relaxed_in": "r²SCAN+rVV10", "starting_structure": "a calculated one from the Open Quantum Materials Database"}, "ground_state": {"method": "r²SCAN+rVV10", "program": "dft", "energy_above_hull_meV_per_atom": 6, "magnetic_order": "none"}, "notes_on_the_results": {"notes": ["The least direct gap is only 0.49 eV in r²SCAN, whose gaps are usually too narrow, so the electronic permittivity and the figures that follow from it may be too large. In our tests r²SCAN's ε∞ was 7% above measurement in GaAs, but 29% in Cu₂O, whose band edge has d states.", "Of the 2.59 that the ions add to the mean permittivity, 0.45 comes from the vibration at 152 cm⁻¹ (kinetic energy 60% Se, 22% Ag and 11% In), 0.38 from that at 196 cm⁻¹ (67% Se and 30% In) and 0.35 from that at 129 cm⁻¹ (59% Te and 36% Ag). The polar vibrations' mean frequency, weighted by what each adds and taken over inverse squares, is 152 cm⁻¹. That leaves out those under 103 cm⁻¹, which together add only 0.10.", "The lowest optical vibration's kinetic energy is 55% Ag and 31% Te, and the highest one's 67% Se and 30% In."], "on_the_method": {"known_error": "In our tests against measurements, in r²SCAN, electronic permittivities over 5, in transition metals' compounds, were typically 16% too high (12 crystals), and static ones under 20 in those compounds were 13% off (10, mostly measured at room temperature)."}}, "run_times": {"this_property": ["r²SCAN+rVV10 finite-difference Γ-point phonons with their ground state (8 atoms, 147 k-points): 3.4 min on 16 vCPUs (AMD EPYC).", "r²SCAN DFPT permittivity and Born charges with their ground state (8 atoms, 147 k-points, further k-points of its own for the field's response): 3.6 min on 16 vCPUs (AMD EPYC).", "Together these used 1.9 vCPU-hours."]}}